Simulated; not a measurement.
{"defect": "a regular O atom, as a place where a carrier may trap itself", "place": "3.0 Å into the amorphous Al₂O₃ from interface 1, amorphous InGaZn₄O₇ under amorphous Al₂O₃", "stack": "amorphous Al₂O₃ on amorphous InGaZn₄O₇", "series": ["regular sites of one stack as traps, in a stack of amorphous Al₂O₃ on amorphous InGaZn₄O₇"], "model": "The clean cell has 273 atoms and is 11.0 × 11.0 Å in the plane. It repeats 14 Å of amorphous InGaZn₄O₇ and 11 Å of amorphous Al₂O₃, with no vacuum. The periodic stack has 14 Å of amorphous InGaZn₄O₇ and 11 Å of amorphous Al₂O₃, with two abrupt interfaces and no hydrogen. Both glasses were melted and quenched together, with walls to keep their cations from mixing, on the learned potential NEP89, and then annealed on the learned potential PET-MAD, while a restraint kept the layers from polarising along the normal. This one was chosen from 10 that r²SCAN relaxed, by their energies, gaps, built-in fields and odd coordinations. r²SCAN aged it by keeping whichever of 490 local disturbances lowered it, and relaxed its atoms and its period at a fixed area. The disorder of so small a cell leaves a built-in field of about 0.6 V/nm in the amorphous Al₂O₃, in r²SCAN. It is one model of many possible local structures.", "method": "Plane-wave PAW DFT in our DFT code, with waves that fade out about a cutoff of 510 eV and end at 561, the one k-point (¼, ¼, ¼) and 0.01 eV of Gaussian smearing. The meta-GGA r²SCAN and the screened hybrid HSE06 each relaxed all the atoms, at a fixed lattice. The learned potential PET-MAD, which knows no charge, relaxed 40 starts near this site and proposed 6 forms. Rough neutral single points, and then the relaxed states' orbitals, suggested which charges could be stable with the Fermi level between about -0.2 and 4.1 eV on HSE06's scale below. No charge past ±4 was tried, nor past ±2 in a cell that differs from the clean one only by an O atom or an added H. r²SCAN relaxed the likeliest forms, and some that were built by rule, with the charge +2, +1 or 0. In each charge that it held, it also relaxed any new form among the lowest two that another learned potential found from those forms and 32 or more distortions. That search had two rounds, whose starts and forms are counted together, repeats included. The second had more and other distortions, and handed up to twice as many forms to r²SCAN. HSE06 relaxed the lowest of them and further starts, with the charge +2, +1 or 0. Each charge's lowest state was then solved again, in every functional, with a free spin and a search for lower electronic states. A charge counts only if it stays at the defect. Its periodic images are removed by this study's own solution of Komsa and Pasquarello's model, with a Gaussian charge and a fitted dipole between layers of calculated permittivity, lined up at the far atoms. As a check, HSE06 relaxed each state again in a cell of twice the area, without that search. A layer's band edges are calculated apart, in the same functional on a k-mesh, and lined up by the potential at its inner atoms. They are the bulk material's, and lack a thin layer's confinement, though a monolayer's are those of the lone sheet. A crystal's have r²SCAN's shift from spin–orbit coupling, which nothing else has, and a glass's lie in the tails of its bands. No energy has vibrations or temperature.", "known_errors": "Against 10 measured levels of dangling bonds at Si and SiC under SiO₂, HSE06 was 0.58 eV off on average (28% of the gap). That failed our check, as it did no better between like cases than predicting no change. On Si its +1/0 levels were on average 0.31 eV too low (28%), and its 0/−1 levels 0.13 eV too high (12%). On SiC those of a C adatom over a second-layer C, which may not be the measured centre, were 2.01 eV too high (62%). Against 46 measured levels of main-group defects in bulk crystals, placed in the middle of such stacks' channels, HSE06 gave a value for 43, and was 0.13 eV off on average (7% of the gap). That missed our marks, but beat predicting no change between like cases. Against 24 measured levels of transition metals placed likewise, HSE06 was 0.18 eV off on average (13% of the gap). That passed our check. Against 9 measured levels in insulators, which are less surely assigned, HSE06 gave a value for 7, and was 0.54 eV off on average (8% of the insulator's calculated gap), mostly too low. That missed our marks, but beat predicting no change between like cases. Against 36 measured valence offsets at insulators, HSE06 was 0.73 eV off on average (36% of their size), mostly too low. That missed our marks, but beat predicting no change between like cases. HSE06's isotropic hyperfine couplings were a median of 22% from 9 measured ones. That missed our marks, but beat predicting no change between like cases. A 4×4 k-mesh moved r²SCAN's formation energies of seven defects by up to 0.03 eV (about 1%) in a stack on Si that is 12 Å wide, and a Si vacancy's by 0.18 eV (about 5%) in one of 11 Å. The search for forms had one round unless the method says two, and it can miss a lower one, above all in a glass. After one round, a harder search put some charge over 0.1 eV lower in r²SCAN in 18 of 70 random defects, by 0.55 eV on average (19% of those formation energies) and up to 1.3. After two, a third round did so in 8 of 50 others, by 0.47 eV on average (23% of those formation energies) and up to 1.0. A state with fewer than two unpaired electrons had our DFT code's light search for lower electronic states, and its standard one lowered none of 180 such states. In 139 defects, VASP's r²SCAN levels on the same structures differed by 0.02 eV on average (0.8% of the first layer's HSE06 gap).", "notes": ["The clean stack has this site as it stands, so the formation energies are only those of charging or reshaping it.", "The defect may have further levels in its own layer's wider gap, since a charge whose orbital lies in the bands of amorphous InGaZn₄O₇ can't be kept on it here.", "A level within about 1 eV of an edge of amorphous Al₂O₃ may be that of a carrier which the glass traps by itself, beside the defect."], "conventions": "Edges, levels and orbitals count from each functional's own valence edge of amorphous InGaZn₄O₇, where that layer comes nearest to the defect. A formation energy has the Fermi level there. Atoms keep their numbers in the clean stack. The near atoms' places count from the defect's centre, with z across the layers. Each is at its periodic image nearest that, so a bond may cross the cell's edge. An IAO charge is an atom's charge in our DFT code's intrinsic atomic orbitals. A distortion includes any shift of whole layers against each other, which so small a cell can exaggerate.", "the_site_in_the_clean_stack_in_HSE06": {"atoms": [{"atom": "O137", "bonds_angstrom": ["Al 1.683", "Al 1.689"], "bond_angles_degrees": [131.3], "iao_charge": -0.95}]}, "band_edges_eV": {"HSE06": {"amorphous InGaZn₄O₇": {"valence": 0.0, "conduction": 2.47}, "amorphous Al₂O₃": {"valence": -0.02, "conduction": 5.42}}, "HISS": {"amorphous InGaZn₄O₇": {"valence": 0.0, "conduction": 3.4}, "amorphous Al₂O₃": {"valence": -0.11, "conduction": 6.4}}, "TASK": {"amorphous InGaZn₄O₇": {"valence": 0.0, "conduction": 2.25}, "amorphous Al₂O₃": {"valence": -0.16, "conduction": 5.96}}, "r²SCAN": {"amorphous InGaZn₄O₇": {"valence": 0.0, "conduction": 1.32}, "amorphous Al₂O₃": {"valence": -0.06, "conduction": 4.32}}}, "lowest held charges as the Fermi level rises through the gap of amorphous InGaZn₄O₇": {"HSE06": ["+1", "0"], "HISS": ["+1", "0"], "TASK": ["0"], "r²SCAN": ["0"]}, "charge_transition_levels": [{"charges": "+1/0", "eV": {"HSE06": 0.1, "HISS": 0.46, "TASK": -0.77}, "against amorphous InGaZn₄O₇": {"in the gap": ["HSE06", "HISS"], "under the valence edge": ["TASK"]}, "in_HSE06": {"both_charges_can_be_the_lowest": true, "mass_weighted_distortion_angstrom_root_u": 3.3, "from the edges of amorphous InGaZn₄O₇, eV": {"over_valence": 0.1, "under_conduction": 2.37}, "from the edges of amorphous Al₂O₃, eV": {"over_valence": 0.12, "under_conduction": 5.32}, "at the fixed atoms of charge +1": {"vertical_level_eV": 1.7, "relaxation_energy_eV": 1.6}, "eV in a cell of twice the area": 0.05}}], "charge_states": [{"charge": "+1", "formation_energy_eV": {"HSE06": -0.1, "HISS": -0.45}, "in_HSE06": {"net_spin_moment_mu_B": 1, "atoms": [{"atom": "O137", "bonds_angstrom": {"Al179": 1.789, "Al157": 1.796}, "bond_angles_degrees": [130.3], "iao_charge": -0.57, "iao_charge_in_the_clean_stack": -0.95}], "largest_move_of_a_host_atom_angstrom": {"within 5 Å": 0.35, "beyond": 0.16}, "hirshfeld_spins": {"O137": 0.63, "O134": 0.23}, "hyperfine_couplings_MHz": [{"atom": "O137", "isotope": "O-17", "isotropic": -81.4, "principal_values": [-298.0, 26.3, 27.6]}, {"atom": "O134", "isotope": "O-17", "isotropic": -64.3, "principal_values": [-149.7, -21.9, -21.3]}, {"atom": "Al179", "isotope": "Al-27", "isotropic": -18.8, "principal_values": [-20.6, -19.6, -16.2]}, {"atom": "Al157", "isotope": "Al-27", "isotropic": -17.4, "principal_values": [-19.8, -19.4, -13.0]}], "localised_orbitals": [{"eV": 0.92, "spin": "down", "filling": 0.0, "share_on_the_near_atoms": 0.95, "largest_shares": {"O137": 0.6, "O134": 0.22}}], "included_correction_for_periodic_images_eV": 0.1, "near_atoms_angstrom": {"O137": [-0.04, 0.04, 0.08], "Al157": [-0.54, -0.59, -1.52], "Al179": [0.75, 1.59, 0.52], "O134": [1.11, -1.35, 1.53], "O265": [-2.16, -1.11, -1.05], "O220": [2.37, 0.99, 0.84], "O247": [-0.71, 0.74, -2.53], "O273": [0.59, 2.73, -0.8], "O94": [0.36, -1.93, -2.19], "O230": [-1.99, 2.26, 0.18], "O256": [0.19, 2.42, 1.92], "Al161": [0.97, -2.93, 0.74], "Al160": [2.4, -0.21, 2.13], "Al148": [-2.21, -2.61, -0.09], "O227": [-1.28, -0.23, 3.18], "O234": [-0.61, -3.39, 0.0], "Al186": [-1.16, 3.22, -0.97]}}, "change of HSE06's formation energy in a cell of twice the area, eV": 0.05}, {"charge": "0", "formation_energy_eV": {"HSE06": 0.0, "HISS": 0.0, "r²SCAN": 0.0}, "in_HSE06": {"net_spin_moment_mu_B": 0, "atoms": [{"atom": "O137", "bonds_angstrom": {"Al157": 1.683, "Al179": 1.689}, "bond_angles_degrees": [131.2], "iao_charge": -0.95, "iao_charge_in_the_clean_stack": -0.95}], "largest_move_of_a_host_atom_angstrom": {"within 5 Å": 0.01, "beyond": 0.01}, "localised_orbitals": [{"eV": -0.31, "spin": "both", "filling": 1.0, "share_on_the_near_atoms": 0.48, "largest_shares": {"O137": 0.28, "O216": 0.07, "O134": 0.06, "O247": 0.04}}], "included_correction_for_periodic_images_eV": 0.0, "near_atoms_angstrom": {"O137": [0.0, 0.0, 0.0], "Al157": [-0.54, -0.54, -1.5], "Al179": [0.71, 1.46, 0.47], "O134": [1.31, -1.51, 1.77], "O265": [-2.19, -1.12, -1.1], "O220": [2.38, 0.99, 0.88], "O247": [-0.72, 0.71, -2.64], "O273": [0.59, 2.71, -0.8], "O94": [0.34, -1.91, -2.22], "O256": [0.18, 2.4, 1.86], "O230": [-2.06, 2.34, 0.18], "Al161": [1.01, -2.9, 0.76], "Al160": [2.42, -0.21, 2.18], "Al148": [-2.18, -2.58, -0.1], "O234": [-0.58, -3.36, 0.0], "O227": [-1.24, -0.29, 3.19], "Al186": [-1.14, 3.24, -0.95]}}, "change of HSE06's formation energy in a cell of twice the area, eV": 0.0}], "charges_tried_and_not_held": {"HSE06": {"+2": "a hole lay in the stack's own filled states, wholly or in part"}, "r²SCAN": {"+2": "a hole lay in the stack's own filled states, wholly or in part", "+1": "a hole lay in the stack's own filled states, wholly or in part"}}, "agreement_of_the_functionals": {"formation_energies_of_one_sign": "1 of 1"}, "run_times": ["r²SCAN relaxation in our DFT code, 7 runs (273 atoms): 41 to 523 s each on 16 vCPUs (AMD EPYC, Intel Xeon).", "search of the defect's forms with the learned potential PET-MAD, 2 runs (273 atoms): 203 to 267 s each on 16 vCPUs (AMD EPYC).", "r²SCAN single point with a search for lower states in our DFT code, 2 runs (273 atoms): 156 s each on 16 vCPUs (AMD EPYC).", "r²SCAN rough single points on the proposed forms in our DFT code (273 atoms): 123 s on 16 vCPUs (Intel Xeon 6975P-C).", "relaxations with a learned potential, and not DFT, 2 runs (273 atoms): 6 to 9 s each on one shared H100.", "HSE06 relaxation in our DFT code (273 atoms): 400 s on 16 vCPUs (AMD EPYC).", "HSE06 single point with a search for lower states in our DFT code (273 atoms): 607 s on 32 vCPUs (AMD EPYC).", "HSE06 relaxation in our DFT code, 5 runs (273 to 546 atoms): 15 to 109 s each on one H100.", "HSE06 single point with a search for lower states in our DFT code, 3 runs (273 atoms): 38 to 50 s each on one H100.", "HISS single point with a search for lower states in our DFT code, 2 runs (273 atoms): 53 to 68 s each on one H100.", "HISS single point with a search for lower states in our DFT code (273 atoms): 625 s on 32 vCPUs (AMD EPYC).", "TASK single point with a search for lower states in our DFT code, 2 runs (273 atoms): 13 to 20 s each on one H100.", "TASK single point with a search for lower states in our DFT code (273 atoms): 135 s on 16 vCPUs (AMD EPYC).", "HSE06 relaxation in our DFT code (546 atoms): 30 s on one H200."]}